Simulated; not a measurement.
{"formula": "Cu2AuIn4", "space_group": "R-3m", "property": "Bader charges", "method": {"name": "r²SCAN, with Bader's analysis of the density", "program": "our DFT code", "known_error": "In our tests on over 100 crystals, our DFT code's and VASP's mean charges of an element differed by 0.01 e in the median, and by about 0.3 e at most, in perchlorates, where our DFT code's match a calculation with all the electrons."}, "notes": ["Sites are numbered by element in the order of the structure's list, and are given only where an element's atoms differ by 0.05 e or more.", "A Bader charge is not an oxidation state: in a salt it's usually smaller, and in an alloy it also counts how the atoms share the space.", "Our own script averages the atoms' charges, and gives any maximum of the density on a bond between two like atoms of a non-metal or metalloid to those atoms.", "Electrons between the atoms, as in an electride, count as an atom's unless the density has a maximum there.", "The values leave out spin–orbit coupling."], "values": {"mean_charges_e": {"Cu": -0.35, "Au": -0.84, "In": 0.39}, "charges_of_unlike_sites_e": {"In1": 0.23, "In2": 0.54}, "mean_basin_volumes_Å3": {"Cu": 15.9, "Au": 25.2, "In": 21.8}}, "structure": {"cell": {"a": 4.322, "c": 26.721}, "sites": [["Cu", "6c", 0, 0, 0.0974], ["Au", "3a", 0, 0, 0], ["In", "6c", 0, 0, 0.1999], ["In", "6c", 0, 0, 0.3868]], "relaxed_in": "r²SCAN", "starting_structure": "a calculated one from the Alexandria database"}, "ground_state": {"method": "r²SCAN", "program": "our DFT code", "energy_above_hull_meV_per_atom": 48, "magnetic_order": "none"}, "notes_on_the_results": {"notes": ["The remaining notes are on the crystal's structure and ground state.", "The crystal's relaxation began in space group C2/m with 7 atoms in the primitive cell, and ended within 0.03 Å of the higher symmetry of space group R-3m."]}, "run_times": {"this_property": ["Our DFT code, r²SCAN single point with Bader charges (7 atoms, 720 k-points): 15 s on 16 vCPUs (AMD EPYC)."]}}